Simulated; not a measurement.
{"series": "CHOH* → COH* + H*, on the clean faces of conductors", "what_changes": "the face", "about": "These values are gathered from the members' own records, and the series may have further members that aren't given here. A pair of members is compared in the methods that have both. The methods disagree on it if two put it in opposite orders, each by more than any stated margin, and it's otherwise too close to tell if one is within that margin. Signs are counted likewise. A percentage is null where the mean size is within the margin. Agreement between methods doesn't show that they're right.", "quantities": [{"quantity": "the reaction's energy, in eV", "methods_and_checks": ["Plane-wave PAW DFT. rev-vdW-DF2 made the structures and vibrations, from starts that learned potentials proposed, and r²SCAN+rVV10, optB88-vdW and RPBE are single points on those structures. optB88-vdW is close kin to rev-vdW-DF2, so their agreement shows little, and RPBE has no dispersion, so it binds large fragments too weakly. A star marks what is adsorbed. Each fragment is alone in its cell on a clean face, where a film that grows is crowded and rough. Energies are electronic, with no zero-point energy unless they say so. Against 9 binding energies of H, O and small molecules on Ru, Rh and Ir, derived from measurements, the mean absolute error was 0.33 eV (29% of the mean size) in rev-vdW-DF2, 0.49 (43%) in r²SCAN+rVV10, 0.33 (29%) in optB88-vdW and 0.29 (25%) in RPBE. In rev-vdW-DF2, all of them were too strong. RPBE's error is mostly that of NH₃ and two alkanes, which it binds too weakly or not at all. In rev-vdW-DF2, 7 differences between them of over 0.2 eV (0.61 on average) were 25% off, and 100% had the right sign. So rev-vdW-DF2 missed our pass mark (0.2 eV and 25%, with differences under 50% off and 85% right in sign). Trends between faces are barely tested. No measured case had a halogen, a precursor or a large ligand, or was on Mo or a compound."], "members": [{"member": "Al₃Sc(111)", "rev-vdW-DF2": 0.55, "r²SCAN+rVV10": 0.63, "optB88-vdW": 0.51, "RPBE": 0.63}, {"member": "Al₃Ta(110)", "rev-vdW-DF2": 0.68, "r²SCAN+rVV10": 0.82, "optB88-vdW": 0.68, "RPBE": 0.63}, {"member": "Al₃Ti(110)", "rev-vdW-DF2": 0.14, "r²SCAN+rVV10": 0.25, "optB88-vdW": 0.18, "RPBE": 0.19}, {"member": "C49-TiSi₂(021)", "rev-vdW-DF2": -0.01, "r²SCAN+rVV10": -0.11, "optB88-vdW": 0.03, "RPBE": -0.13}, {"member": "C54-TiSi₂(111)", "rev-vdW-DF2": 0.14, "r²SCAN+rVV10": 0.19, "optB88-vdW": 0.17, "RPBE": 0.22}, {"member": "C54-TiSi₂(131)", "rev-vdW-DF2": 0.33, "r²SCAN+rVV10": 0.41, "optB88-vdW": 0.33, "RPBE": 0.38}, {"member": "Co(0001)", "rev-vdW-DF2": -0.72, "r²SCAN+rVV10": -0.62, "optB88-vdW": -0.71, "RPBE": -0.68}, {"member": "CoAl(110)", "rev-vdW-DF2": -0.98, "r²SCAN+rVV10": -1.16, "optB88-vdW": -0.88, "RPBE": -1.02}, {"member": "CoSi(100)", "rev-vdW-DF2": 0.52, "r²SCAN+rVV10": 0.59, "optB88-vdW": 0.52, "RPBE": 0.48}, {"member": "CoSi₂(110)", "rev-vdW-DF2": 0.44, "r²SCAN+rVV10": 0.25, "optB88-vdW": 0.51, "RPBE": 0.47}, {"member": "CoSi₂(111)", "rev-vdW-DF2": 0.31, "r²SCAN+rVV10": 0.23, "optB88-vdW": 0.36, "RPBE": 0.3}, {"member": "CsCl-type RuSi(110)", "rev-vdW-DF2": 0.14, "r²SCAN+rVV10": 0.14, "optB88-vdW": 0.19, "RPBE": 0.39}, {"member": "Cu(111)", "rev-vdW-DF2": 0.13, "r²SCAN+rVV10": -0.03, "optB88-vdW": 0.2, "RPBE": 0.18}, {"member": "D0₂₃-ZrAl₃(110)", "rev-vdW-DF2": 0.43, "r²SCAN+rVV10": 0.45, "optB88-vdW": 0.46, "RPBE": 0.75}, {"member": "HfN(100)", "rev-vdW-DF2": 0.38, "r²SCAN+rVV10": 0.26, "optB88-vdW": 0.42, "RPBE": 0.5}, {"member": "HfSi(210)", "rev-vdW-DF2": 0.45, "r²SCAN+rVV10": 0.51, "optB88-vdW": 0.47, "RPBE": 0.52}, {"member": "Ir(100)", "rev-vdW-DF2": -0.58, "r²SCAN+rVV10": -0.71, "optB88-vdW": -0.47, "RPBE": -0.51}, {"member": "Ir(111)", "rev-vdW-DF2": -0.67, "r²SCAN+rVV10": -0.77, "optB88-vdW": -0.56, "RPBE": -0.52}, {"member": "Ir(211)", "rev-vdW-DF2": -0.55, "r²SCAN+rVV10": -0.68, "optB88-vdW": -0.49, "RPBE": -0.55}, {"member": "IrAl(110)", "rev-vdW-DF2": -0.24, "r²SCAN+rVV10": -0.33, "optB88-vdW": -0.14, "RPBE": -0.2}, {"member": "IrSi(011)", "rev-vdW-DF2": 0.22, "r²SCAN+rVV10": 0.14, "optB88-vdW": 0.26, "RPBE": 0.16}, {"member": "MnP-type RhSi(011)", "rev-vdW-DF2": 0.76, "r²SCAN+rVV10": 0.76, "optB88-vdW": 0.73, "RPBE": 0.74}, {"member": "Mo(110)", "rev-vdW-DF2": -0.76, "r²SCAN+rVV10": -0.83, "optB88-vdW": -0.75, "RPBE": -0.87}, {"member": "Mo(111)", "rev-vdW-DF2": -0.52, "r²SCAN+rVV10": -0.6, "optB88-vdW": -0.45, "RPBE": -0.41}, {"member": "Mo(321)", "rev-vdW-DF2": -0.74, "r²SCAN+rVV10": -0.9, "optB88-vdW": -0.7, "RPBE": -0.74}, {"member": "Mo₃Si(110)", "rev-vdW-DF2": 0.47, "r²SCAN+rVV10": 0.55, "optB88-vdW": 0.58, "RPBE": 0.42}, {"member": "Mo₅Si₃(110)", "rev-vdW-DF2": -0.55, "r²SCAN+rVV10": -0.58, "optB88-vdW": -0.54, "RPBE": -0.74}, {"member": "NbSi₂(10-12)", "note": "CHOH* moves an atom of the slab by 1.11 Å, so it doesn't simply lie on the face as that was cut.", "rev-vdW-DF2": -0.02, "r²SCAN+rVV10": -0.05, "optB88-vdW": 0.03, "RPBE": -0.11}, {"member": "Ni(111)", "rev-vdW-DF2": -0.74, "r²SCAN+rVV10": -0.68, "optB88-vdW": -0.73, "RPBE": -0.7}, {"member": "NiAl(100)", "rev-vdW-DF2": 0.37, "r²SCAN+rVV10": 0.46, "optB88-vdW": 0.36, "RPBE": 0.21}, {"member": "NiAl(110)", "rev-vdW-DF2": -0.02, "r²SCAN+rVV10": -0.1, "optB88-vdW": 0.11, "RPBE": -0.1}, {"member": "NiSi(010)", "rev-vdW-DF2": 0.31, "r²SCAN+rVV10": 0.3, "optB88-vdW": 0.32, "RPBE": 0.26}, {"member": "NiSi(111)", "rev-vdW-DF2": 0.21, "r²SCAN+rVV10": 0.26, "optB88-vdW": 0.22, "RPBE": 0.12}, {"member": "NiSi₂(111)", "rev-vdW-DF2": 0.65, "r²SCAN+rVV10": 0.72, "optB88-vdW": 0.59, "RPBE": 0.61}, {"member": "Ni₂Al₃(10-11)", "rev-vdW-DF2": 0.08, "r²SCAN+rVV10": -0.01, "optB88-vdW": 0.07, "RPBE": 0.08}, {"member": "Pt(111)", "rev-vdW-DF2": -0.6, "r²SCAN+rVV10": -0.78, "optB88-vdW": -0.48, "RPBE": -0.52}, {"member": "PtSi(011)", "note": "COH* moves an atom of the slab by 0.8 Å, so it doesn't simply lie on the face as that was cut.", "rev-vdW-DF2": 0.38, "r²SCAN+rVV10": 0.26, "optB88-vdW": 0.36, "RPBE": 0.37}, {"member": "Rh(100)", "rev-vdW-DF2": -0.7, "r²SCAN+rVV10": -0.82, "optB88-vdW": -0.59, "RPBE": -0.59}, {"member": "Rh(111)", "rev-vdW-DF2": -0.88, "r²SCAN+rVV10": -1.01, "optB88-vdW": -0.78, "RPBE": -0.8}, {"member": "Rh(211)", "rev-vdW-DF2": -0.41, "r²SCAN+rVV10": -0.51, "optB88-vdW": -0.32, "RPBE": -0.33}, {"member": "RhAl(110)", "rev-vdW-DF2": -0.24, "r²SCAN+rVV10": -0.32, "optB88-vdW": -0.13, "RPBE": -0.14}, {"member": "Ru(0001)", "rev-vdW-DF2": -0.92, "r²SCAN+rVV10": -0.97, "optB88-vdW": -0.84, "RPBE": -0.97}, {"member": "Ru(10-11)", "rev-vdW-DF2": -1.1, "r²SCAN+rVV10": -1.19, "optB88-vdW": -0.98, "RPBE": -1.08}, {"member": "Ru(10-15)", "rev-vdW-DF2": -0.55, "r²SCAN+rVV10": -0.65, "optB88-vdW": -0.43, "RPBE": -0.35}, {"member": "RuAl(100)", "rev-vdW-DF2": 0.58, "r²SCAN+rVV10": 0.88, "optB88-vdW": 0.5, "RPBE": 0.51}, {"member": "RuAl(110)", "rev-vdW-DF2": -0.7, "r²SCAN+rVV10": -0.82, "optB88-vdW": -0.61, "RPBE": -0.79}, {"member": "ScSi(010)", "rev-vdW-DF2": 0.1, "r²SCAN+rVV10": 0.08, "optB88-vdW": 0.02, "RPBE": 0.19}, {"member": "TaSi₂(10-12)", "note": "CHOH* moves an atom of the slab by 1.13 Å, so it doesn't simply lie on the face as that was cut.", "rev-vdW-DF2": -0.02, "r²SCAN+rVV10": 0.01, "optB88-vdW": 0.06, "RPBE": -0.06}, {"member": "TiN(100)", "rev-vdW-DF2": 1.08, "r²SCAN+rVV10": 1.0, "optB88-vdW": 1.02, "RPBE": 0.99}, {"member": "Ti₅Si₃(0001)", "note": "CHOH* has no spin in r²SCAN+rVV10, which would make the slab a stronger magnet. Its energy includes rev-vdW-DF2's change with spin less the clean slab's, of -0.03 eV. CHOH* had the program's warning on its electronic state: unconfirmed state. COH* has no spin in r²SCAN+rVV10, which would make the slab a stronger magnet. Its energy includes rev-vdW-DF2's change with spin less the clean slab's, of -0.01 eV. COH* had the program's warning on its electronic state: unconfirmed state. H* has no spin in r²SCAN+rVV10, which would make the slab a stronger magnet. Its energy includes rev-vdW-DF2's change with spin less the clean slab's, of -0.03 eV. H* had the program's warning on its electronic state: changed order, unconfirmed state.", "rev-vdW-DF2": -0.81, "r²SCAN+rVV10": -0.84, "optB88-vdW": -0.79, "RPBE": -0.7}, {"member": "W(110)", "rev-vdW-DF2": -0.87, "r²SCAN+rVV10": -1.01, "optB88-vdW": -0.83, "RPBE": -1.0}, {"member": "ZrSi₂(021)", "rev-vdW-DF2": 0.08, "r²SCAN+rVV10": 0.04, "optB88-vdW": 0.11, "RPBE": 0.01}, {"member": "hexagonal MoSi₂(10-11)", "rev-vdW-DF2": 0.12, "r²SCAN+rVV10": 0.13, "optB88-vdW": 0.09, "RPBE": 0.31}, {"member": "tetragonal MoSi₂(110)", "rev-vdW-DF2": -0.38, "r²SCAN+rVV10": -0.34, "optB88-vdW": -0.37, "RPBE": -0.43}, {"member": "tetragonal MoSi₂(112)", "note": "CHOH* moves distant atoms of the slab by up to 0.43 Å, so its energy may include a change of the face itself.", "rev-vdW-DF2": -0.01, "r²SCAN+rVV10": -0.03, "optB88-vdW": -0.04, "RPBE": 0.0}, {"member": "tetragonal WSi₂(112)", "note": "CHOH* moves distant atoms of the slab by up to 0.43 Å, so its energy may include a change of the face itself.", "rev-vdW-DF2": 0.01, "r²SCAN+rVV10": 0.01, "optB88-vdW": -0.02, "RPBE": 0.02}, {"member": "β-Mo₂N(001)", "note": "CHOH* had the program's warning on its electronic state: density in vacuum.", "rev-vdW-DF2": -0.55, "r²SCAN+rVV10": -0.45, "optB88-vdW": -0.41, "RPBE": -0.48}, {"member": "γ-TiAl(110)", "rev-vdW-DF2": -0.57, "r²SCAN+rVV10": -0.62, "optB88-vdW": -0.59, "RPBE": -0.51}, {"member": "δ-Ni₂Si(100)", "rev-vdW-DF2": 0.34, "r²SCAN+rVV10": 0.26, "optB88-vdW": 0.46, "RPBE": 0.36}, {"member": "ε-TaN(10-11)", "rev-vdW-DF2": -0.45, "r²SCAN+rVV10": -0.46, "optB88-vdW": -0.44, "RPBE": -0.47}, {"member": "η₂-CuAl(001)", "rev-vdW-DF2": 0.96, "r²SCAN+rVV10": 0.99, "optB88-vdW": 0.93, "RPBE": 1.08}, {"member": "θ-CuAl₂(001)", "rev-vdW-DF2": 1.04, "r²SCAN+rVV10": 1.33, "optB88-vdW": 0.98, "RPBE": 0.86}, {"member": "θ-CuAl₂(101)", "rev-vdW-DF2": 0.46, "r²SCAN+rVV10": 0.47, "optB88-vdW": 0.44, "RPBE": 0.66}], "agreement": {"margin": 0.05, "all methods but RPBE": {"on_each_member's_sign": {"agree": 53, "disagree": 1, "too_close_to_tell": 9}, "on_each_pair's_order": {"agree": 1704, "disagree": 39, "too_close_to_tell": 210}}, "all methods": {"on_each_member's_sign": {"agree": 53, "disagree": 2, "too_close_to_tell": 8}, "on_each_pair's_order": {"agree": 1645, "disagree": 91, "too_close_to_tell": 217}}, "r²SCAN+rVV10 against rev-vdW-DF2": {"on_each_member's_sign": {"agree": 54, "disagree": 0, "too_close_to_tell": 9}, "on_each_pair's_order": {"agree": 1759, "disagree": 14, "too_close_to_tell": 180}, "mean_difference": -0.0254, "mean_absolute_difference_as_percent_of_the_mean_size": 18.0, "mean_absolute_difference_in_changes_between_members_as_percent_of_their_mean_size": 17.5}, "optB88-vdW against rev-vdW-DF2": {"on_each_member's_sign": {"agree": 56, "disagree": 0, "too_close_to_tell": 7}, "on_each_pair's_order": {"agree": 1770, "disagree": 3, "too_close_to_tell": 180}, "mean_difference": 0.0349, "mean_absolute_difference_as_percent_of_the_mean_size": 11.5, "mean_absolute_difference_in_changes_between_members_as_percent_of_their_mean_size": 10.4}, "RPBE against rev-vdW-DF2": {"on_each_member's_sign": {"agree": 56, "disagree": 0, "too_close_to_tell": 7}, "on_each_pair's_order": {"agree": 1737, "disagree": 32, "too_close_to_tell": 184}, "mean_difference": 0.0175, "mean_absolute_difference_as_percent_of_the_mean_size": 17.2, "mean_absolute_difference_in_changes_between_members_as_percent_of_their_mean_size": 17.8}}}, {"quantity": "the barrier, as the rise from the reactants to the highest of them, the top and the products, in eV", "methods_and_checks": ["Plane-wave PAW DFT. rev-vdW-DF2 made the structures and vibrations, from starts that learned potentials proposed, and r²SCAN+rVV10, optB88-vdW and RPBE are single points on those structures. optB88-vdW is close kin to rev-vdW-DF2, so their agreement shows little, and RPBE has no dispersion, so it binds large fragments too weakly. A star marks what is adsorbed. Each fragment is alone in its cell on a clean face, where a film that grows is crowded and rough. Energies are electronic, with no zero-point energy unless they say so. Against 15 barriers of small molecules on Ru, Rh, Ir and NiAl, derived from measurements (three are those of functionals that match molecular beams, one of them RPBE), the mean absolute error was 0.41 eV (46% of the mean size) in rev-vdW-DF2, 0.50 (55%) in r²SCAN+rVV10, 0.35 (39%) in optB88-vdW and 0.16 (18%) in RPBE. On average rev-vdW-DF2 put the 7 from the gas 0.56 eV (77%) too low, the 5 splittings on the surface 0.29 eV (31%) too low and the 3 recombinations 0.28 eV (22%) too high. In rev-vdW-DF2, 29 differences between them of over 0.2 eV (0.87 on average) were 58% off, and 86% had the right sign. So rev-vdW-DF2 missed our pass mark (0.2 eV and 25%, with differences under 50% off and 85% right in sign). RPBE met it. Trends between faces are barely tested. No measured case had a halogen, a precursor or a large ligand, or was on Mo or a silicide."], "members": [{"member": "Al₃Sc(111)", "rev-vdW-DF2": 1.34, "r²SCAN+rVV10": 1.48, "optB88-vdW": 1.36, "RPBE": 1.29}, {"member": "Al₃Ta(110)", "rev-vdW-DF2": 1.08, "r²SCAN+rVV10": 1.19, "optB88-vdW": 1.08, "RPBE": 0.96}, {"member": "Al₃Ti(110)", "rev-vdW-DF2": 0.47, "r²SCAN+rVV10": 0.58, "optB88-vdW": 0.55, "RPBE": 0.49}, {"member": "C49-TiSi₂(021)", "rev-vdW-DF2": 0.82, "r²SCAN+rVV10": 0.93, "optB88-vdW": 0.91, "RPBE": 0.86}, {"member": "C54-TiSi₂(111)", "rev-vdW-DF2": 0.72, "r²SCAN+rVV10": 0.78, "optB88-vdW": 0.76, "RPBE": 0.68}, {"member": "C54-TiSi₂(131)", "rev-vdW-DF2": 0.86, "r²SCAN+rVV10": 0.95, "optB88-vdW": 0.91, "RPBE": 0.91}, {"member": "Co(0001)", "note": "In DFT a rough band between a minimum of the reactants and one of the products showed no saddle above both, so the top is the highest minimum on it.", "rev-vdW-DF2": 0.16, "r²SCAN+rVV10": 0.19, "optB88-vdW": 0.16, "RPBE": 0.16}, {"member": "CoAl(110)", "note": "On the lowest proposed path DFT found no saddle, and its start relaxed straight to the products.", "rev-vdW-DF2": 0.0, "r²SCAN+rVV10": 0.0, "optB88-vdW": 0.03, "RPBE": 0.0}, {"member": "CoSi(100)", "rev-vdW-DF2": 0.73, "r²SCAN+rVV10": 0.76, "optB88-vdW": 0.77, "RPBE": 0.77}, {"member": "CoSi₂(110)", "rev-vdW-DF2": 1.02, "r²SCAN+rVV10": 1.02, "optB88-vdW": 1.08, "RPBE": 1.07}, {"member": "CoSi₂(111)", "rev-vdW-DF2": 1.18, "r²SCAN+rVV10": 1.16, "optB88-vdW": 1.24, "RPBE": 1.2}, {"member": "CsCl-type RuSi(110)", "rev-vdW-DF2": 0.64, "r²SCAN+rVV10": 0.62, "optB88-vdW": 0.72, "RPBE": 0.87}, {"member": "Cu(111)", "rev-vdW-DF2": 0.78, "r²SCAN+rVV10": 0.68, "optB88-vdW": 0.87, "RPBE": 0.84}, {"member": "D0₂₃-ZrAl₃(110)", "rev-vdW-DF2": 1.06, "r²SCAN+rVV10": 1.15, "optB88-vdW": 1.13, "RPBE": 1.26}, {"member": "HfN(100)", "rev-vdW-DF2": 1.13, "r²SCAN+rVV10": 1.23, "optB88-vdW": 1.28, "RPBE": 1.34}, {"member": "HfSi(210)", "rev-vdW-DF2": 1.13, "r²SCAN+rVV10": 1.25, "optB88-vdW": 1.18, "RPBE": 1.19}, {"member": "Ir(100)", "rev-vdW-DF2": 0.53, "r²SCAN+rVV10": 0.5, "optB88-vdW": 0.56, "RPBE": 0.54}, {"member": "Ir(111)", "rev-vdW-DF2": 0.34, "r²SCAN+rVV10": 0.32, "optB88-vdW": 0.43, "RPBE": 0.46}, {"member": "Ir(211)", "rev-vdW-DF2": 0.38, "r²SCAN+rVV10": 0.31, "optB88-vdW": 0.44, "RPBE": 0.39}, {"member": "IrAl(110)", "rev-vdW-DF2": 0.98, "r²SCAN+rVV10": 0.94, "optB88-vdW": 1.09, "RPBE": 1.04}, {"member": "IrSi(011)", "rev-vdW-DF2": 1.17, "r²SCAN+rVV10": 1.22, "optB88-vdW": 1.21, "RPBE": 1.13}, {"member": "MnP-type RhSi(011)", "rev-vdW-DF2": 1.39, "r²SCAN+rVV10": 1.44, "optB88-vdW": 1.48, "RPBE": 1.5}, {"member": "Mo(110)", "rev-vdW-DF2": 0.18, "r²SCAN+rVV10": 0.15, "optB88-vdW": 0.21, "RPBE": 0.05}, {"member": "Mo(111)", "rev-vdW-DF2": 0.35, "r²SCAN+rVV10": 0.33, "optB88-vdW": 0.49, "RPBE": 0.5}, {"member": "Mo(321)", "rev-vdW-DF2": 0.34, "r²SCAN+rVV10": 0.26, "optB88-vdW": 0.42, "RPBE": 0.39}, {"member": "Mo₃Si(110)", "rev-vdW-DF2": 0.78, "r²SCAN+rVV10": 0.9, "optB88-vdW": 0.83, "RPBE": 0.69}, {"member": "Mo₅Si₃(110)", "rev-vdW-DF2": 0.42, "r²SCAN+rVV10": 0.45, "optB88-vdW": 0.48, "RPBE": 0.25}, {"member": "NbSi₂(10-12)", "note": "CHOH* moves an atom of the slab by 1.11 Å, so it doesn't simply lie on the face as that was cut.", "rev-vdW-DF2": 0.68, "r²SCAN+rVV10": 0.75, "optB88-vdW": 0.81, "RPBE": 0.61}, {"member": "Ni(111)", "rev-vdW-DF2": 0.09, "r²SCAN+rVV10": 0.12, "optB88-vdW": 0.12, "RPBE": 0.12}, {"member": "NiAl(100)", "rev-vdW-DF2": 1.37, "r²SCAN+rVV10": 1.49, "optB88-vdW": 1.41, "RPBE": 1.28}, {"member": "NiAl(110)", "rev-vdW-DF2": 0.75, "r²SCAN+rVV10": 0.71, "optB88-vdW": 0.9, "RPBE": 0.64}, {"member": "NiSi(010)", "rev-vdW-DF2": 0.97, "r²SCAN+rVV10": 1.09, "optB88-vdW": 1.04, "RPBE": 0.91}, {"member": "NiSi(111)", "rev-vdW-DF2": 0.99, "r²SCAN+rVV10": 1.13, "optB88-vdW": 1.0, "RPBE": 0.88}, {"member": "NiSi₂(111)", "rev-vdW-DF2": 1.43, "r²SCAN+rVV10": 1.54, "optB88-vdW": 1.45, "RPBE": 1.49}, {"member": "Ni₂Al₃(10-11)", "rev-vdW-DF2": 1.5, "r²SCAN+rVV10": 1.58, "optB88-vdW": 1.54, "RPBE": 1.43}, {"member": "Pt(111)", "rev-vdW-DF2": 0.5, "r²SCAN+rVV10": 0.4, "optB88-vdW": 0.6, "RPBE": 0.57}, {"member": "PtSi(011)", "note": "COH* moves an atom of the slab by 0.8 Å, so it doesn't simply lie on the face as that was cut.", "rev-vdW-DF2": 1.51, "r²SCAN+rVV10": 1.58, "optB88-vdW": 1.56, "RPBE": 1.61}, {"member": "Rh(100)", "rev-vdW-DF2": 0.23, "r²SCAN+rVV10": 0.15, "optB88-vdW": 0.34, "RPBE": 0.3}, {"member": "Rh(111)", "rev-vdW-DF2": 0.03, "r²SCAN+rVV10": 0.0, "optB88-vdW": 0.11, "RPBE": 0.07}, {"member": "Rh(211)", "note": "On the lowest proposed path DFT found no saddle, and its start relaxed straight to the products. ", "rev-vdW-DF2": 0.43, "r²SCAN+rVV10": 0.38, "optB88-vdW": 0.53, "RPBE": 0.5}, {"member": "RhAl(110)", "rev-vdW-DF2": 0.66, "r²SCAN+rVV10": 0.62, "optB88-vdW": 0.78, "RPBE": 0.75}, {"member": "Ru(0001)", "note": "The saddle's mode hardly changes the reacting C–H distance, so it's mainly another motion, such as a turn, a slide or an approach to the slab.", "rev-vdW-DF2": 0.18, "r²SCAN+rVV10": 0.14, "optB88-vdW": 0.22, "RPBE": 0.2}, {"member": "Ru(10-11)", "rev-vdW-DF2": 0.06, "r²SCAN+rVV10": 0.05, "optB88-vdW": 0.13, "RPBE": 0.0}, {"member": "Ru(10-15)", "rev-vdW-DF2": 0.34, "r²SCAN+rVV10": 0.32, "optB88-vdW": 0.41, "RPBE": 0.35}, {"member": "RuAl(100)", "rev-vdW-DF2": 1.09, "r²SCAN+rVV10": 1.2, "optB88-vdW": 1.1, "RPBE": 1.1}, {"member": "RuAl(110)", "note": "The saddle's mode hardly changes the reacting C–H distance, so it's mainly another motion, such as a turn, a slide or an approach to the slab.", "rev-vdW-DF2": 0.33, "r²SCAN+rVV10": 0.36, "optB88-vdW": 0.37, "RPBE": 0.25}, {"member": "ScSi(010)", "rev-vdW-DF2": 0.97, "r²SCAN+rVV10": 1.04, "optB88-vdW": 0.96, "RPBE": 1.14}, {"member": "TaSi₂(10-12)", "note": "CHOH* moves an atom of the slab by 1.13 Å, so it doesn't simply lie on the face as that was cut. The top moves an atom of the slab by 0.82 Å, so it doesn't simply lie on the face as that was cut.", "rev-vdW-DF2": 0.67, "r²SCAN+rVV10": 0.81, "optB88-vdW": 0.73, "RPBE": 0.62}, {"member": "TiN(100)", "rev-vdW-DF2": 1.25, "r²SCAN+rVV10": 1.29, "optB88-vdW": 1.24, "RPBE": 1.22}, {"member": "Ti₅Si₃(0001)", "note": "The saddle's mode hardly changes the reacting C–H distance, so it's mainly another motion, such as a turn, a slide or an approach to the slab. CHOH* has no spin in r²SCAN+rVV10, which would make the slab a stronger magnet. Its energy includes rev-vdW-DF2's change with spin less the clean slab's, of -0.03 eV. CHOH* had the program's warning on its electronic state: unconfirmed state. COH* has no spin in r²SCAN+rVV10, which would make the slab a stronger magnet. Its energy includes rev-vdW-DF2's change with spin less the clean slab's, of -0.01 eV. COH* had the program's warning on its electronic state: unconfirmed state. H* has no spin in r²SCAN+rVV10, which would make the slab a stronger magnet. Its energy includes rev-vdW-DF2's change with spin less the clean slab's, of -0.03 eV. H* had the program's warning on its electronic state: changed order, unconfirmed state. The top has no spin in r²SCAN+rVV10, which would make the slab a stronger magnet. Its energy includes rev-vdW-DF2's change with spin less the clean slab's, of -0.01 eV. The top had the program's warning on its electronic state: unconfirmed state.", "rev-vdW-DF2": 0.85, "r²SCAN+rVV10": 0.92, "optB88-vdW": 0.89, "RPBE": 0.9}, {"member": "W(110)", "rev-vdW-DF2": 0.2, "r²SCAN+rVV10": 0.15, "optB88-vdW": 0.24, "RPBE": 0.07}, {"member": "ZrSi₂(021)", "rev-vdW-DF2": 0.94, "r²SCAN+rVV10": 1.09, "optB88-vdW": 0.99, "RPBE": 1.04}, {"member": "hexagonal MoSi₂(10-11)", "rev-vdW-DF2": 0.76, "r²SCAN+rVV10": 0.83, "optB88-vdW": 0.79, "RPBE": 0.97}, {"member": "tetragonal MoSi₂(110)", "rev-vdW-DF2": 0.32, "r²SCAN+rVV10": 0.38, "optB88-vdW": 0.37, "RPBE": 0.27}, {"member": "tetragonal MoSi₂(112)", "note": "CHOH* moves distant atoms of the slab by up to 0.43 Å, so its energy may include a change of the face itself.", "rev-vdW-DF2": 1.1, "r²SCAN+rVV10": 1.23, "optB88-vdW": 1.13, "RPBE": 1.15}, {"member": "tetragonal WSi₂(112)", "note": "CHOH* moves distant atoms of the slab by up to 0.43 Å, so its energy may include a change of the face itself.", "rev-vdW-DF2": 1.11, "r²SCAN+rVV10": 1.24, "optB88-vdW": 1.13, "RPBE": 1.16}, {"member": "β-Mo₂N(001)", "note": "On the lowest proposed path DFT couldn't converge this step's saddle, so the barrier is only an estimate, which may be too high or too low. CHOH* had the program's warning on its electronic state: density in vacuum.", "rev-vdW-DF2": 0.29, "r²SCAN+rVV10": 0.36, "optB88-vdW": 0.39, "RPBE": 0.25}, {"member": "γ-TiAl(110)", "rev-vdW-DF2": 0.29, "r²SCAN+rVV10": 0.28, "optB88-vdW": 0.32, "RPBE": 0.31}, {"member": "δ-Ni₂Si(100)", "rev-vdW-DF2": 0.7, "r²SCAN+rVV10": 0.61, "optB88-vdW": 0.84, "RPBE": 0.73}, {"member": "ε-TaN(10-11)", "rev-vdW-DF2": 0.71, "r²SCAN+rVV10": 0.77, "optB88-vdW": 0.74, "RPBE": 0.68}, {"member": "η₂-CuAl(001)", "rev-vdW-DF2": 1.57, "r²SCAN+rVV10": 1.7, "optB88-vdW": 1.58, "RPBE": 1.48}, {"member": "θ-CuAl₂(001)", "rev-vdW-DF2": 1.76, "r²SCAN+rVV10": 2.0, "optB88-vdW": 1.75, "RPBE": 1.67}, {"member": "θ-CuAl₂(101)", "rev-vdW-DF2": 1.23, "r²SCAN+rVV10": 1.39, "optB88-vdW": 1.25, "RPBE": 1.11}], "agreement": {"margin": 0.05, "all methods but RPBE": {"on_each_member's_sign": {"agree": 60, "disagree": 0, "too_close_to_tell": 3}, "on_each_pair's_order": {"agree": 1709, "disagree": 27, "too_close_to_tell": 217}}, "all methods": {"on_each_member's_sign": {"agree": 59, "disagree": 0, "too_close_to_tell": 4}, "on_each_pair's_order": {"agree": 1640, "disagree": 95, "too_close_to_tell": 218}}, "r²SCAN+rVV10 against rev-vdW-DF2": {"on_each_member's_sign": {"agree": 60, "disagree": 0, "too_close_to_tell": 3}, "on_each_pair's_order": {"agree": 1758, "disagree": 10, "too_close_to_tell": 185}, "mean_difference": 0.0421, "mean_absolute_difference_as_percent_of_the_mean_size": 9.7, "mean_absolute_difference_in_changes_between_members_as_percent_of_their_mean_size": 17.3}, "optB88-vdW against rev-vdW-DF2": {"on_each_member's_sign": {"agree": 61, "disagree": 0, "too_close_to_tell": 2}, "on_each_pair's_order": {"agree": 1762, "disagree": 0, "too_close_to_tell": 191}, "mean_difference": 0.057, "mean_absolute_difference_as_percent_of_the_mean_size": 7.6, "mean_absolute_difference_in_changes_between_members_as_percent_of_their_mean_size": 8.9}, "RPBE against rev-vdW-DF2": {"on_each_member's_sign": {"agree": 59, "disagree": 0, "too_close_to_tell": 4}, "on_each_pair's_order": {"agree": 1703, "disagree": 35, "too_close_to_tell": 215}, "mean_difference": 0.013, "mean_absolute_difference_as_percent_of_the_mean_size": 9.7, "mean_absolute_difference_in_changes_between_members_as_percent_of_their_mean_size": 20.2}}}]}